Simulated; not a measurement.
{"formula": "La12MgCu5", "space_group": "Immm", "property": "orbital make-up of the electronic states", "method": {"name": "r²SCAN, with Löwdin's projections of the states", "program": "our DFT code", "known_error": "In our tests on 61 crystals, our DFT code and VASP agreed within 0.05 eV on a centre and 1 point on a share nine times in ten, but another choice of orbitals often changes a share by 10 to 60% of itself, and typically moves a centre by 0.1 eV, or by 0.3 for an early metal's d and 0.7 for a metal's p."}, "notes": ["Our DFT code projects the states on free atoms' orbitals, made orthogonal by Löwdin's method, and our own script averages over energy, so counts and shares are approximate.", "A shell's centre is the mean energy of the middle 80% of its filled states, over all its element's atoms, and its marks are the means around their 10% and 90% points. Its count includes its share of the bonds, so a formally empty shell has one too.", "Energies are from the Fermi level, and states are counted down to −12 eV, or −17 for La 5d. A shell may have gaps between its marks, so its centre is a mean and needn't be a level. Weight in a distant band can pull a mark far out, and the centre too.", "Densities of states are of both spins, and are converged to about 5%, except beside narrow peaks and in dips. Those at the Fermi level are averaged over about 0.1 eV, so beside a steep edge they take in its tail.", "The rest of the states lies in shells that aren't named, such as most elements' outer s, or in no orbital, as between the atoms. Most metals' empty p shells aren't projected on, so their neighbours' counts and shares take in part of that weight.", "The d shell of La is wide enough to take in part of the neighbours' states, so its weight in the filled states and at the Fermi level can be too high.", "The f shell of La is empty in the free atom, so its count is mixed in from other states, and its weight in the filled states and at the Fermi level depends much on the projection."], "structure": {"cell": {"a": 9.681, "b": 10.295, "c": 10.989}, "sites": [["La", "8l", 0, 0.1877, 0.2829], ["La", "8m", 0.3102, 0, 0.177], ["La", "8n", 0.2122, 0.3233, 0], ["Mg", "2a", 0, 0, 0], ["Cu", "2c", 0.5, 0.5, 0], ["Cu", "4h", 0, 0.3615, 0.5], ["Cu", "4j", 0.5, 0, 0.3838]], "relaxed_in": "r²SCAN", "starting_structure": "a calculated one from the Alexandria database"}, "values": {"filled_shells": {"La 5d": {"electrons_per_atom": 2.3, "centre_eV": -1.23, "lower_mark_eV": -3.4, "upper_mark_eV": -0.2}, "La 4f": {"electrons_per_atom": 0.1, "centre_eV": -1.08, "lower_mark_eV": -3.4, "upper_mark_eV": -0.1}, "Cu 3d": {"electrons_per_atom": 9.6, "centre_eV": -3.35, "lower_mark_eV": -3.7, "upper_mark_eV": -2.9}}, "states_at_the_fermi_level_per_eV_per_atom": 1.25, "mean_states_per_eV_per_atom_in_ranges_from_the_fermi_level": {"−1.5 to 0 eV": 0.97, "−0.3 to 0 eV": 1.16, "0 to 0.3 eV": 1.24, "0 to 1.5 eV": 1.55}, "shares_at_the_fermi_level_percent": {"La 5d": 73, "La 4f": 7, "Cu 3d": 3, "the rest": 17}, "states_at_the_fermi_level_per_eV_per_atom_of_its_element": {"La 5d": 1.37, "La 4f": 0.13, "Cu 3d": 0.15}}, "ground_state": {"method": "r²SCAN", "program": "our DFT code", "energy_above_hull_meV_per_atom": 37, "magnetic_order": "none"}, "notes_on_the_results": {"notes": ["Within 1.5 eV of the Fermi level the density of states, per eV and atom and averaged over about 0.1 eV, is highest (2.11) at the upper end of that range. Within 1.5 eV of the Fermi level it is lowest (0.77) at the lower end of that range."]}, "run_times": {"this_property": ["Our DFT code, r²SCAN single point with density of states (18 atoms, 5×5×5 k-mesh, 10×10×10 k-mesh for the density of states): 1.9 min on 16 vCPUs (AMD EPYC)."]}}